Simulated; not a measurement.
{"formula": "GaSe", "space_group": "C2/m", "property": "point defect", "of": {"defect": "I on Se's site", "site": ["Se", "4i", 0.0441, 0, 0.3296]}, "method": {"name": "r²SCAN+rVV10 supercell at one k-point, searched from several starting structures in PBEsol, corrected for its size, and set against HSE06's band edges", "program": "VASP 6.6.1, with our DFT code for the band edges and the permittivity, and pydefect 0.10.1 for the correction"}, "notes": ["Charges from +1 to −3 were calculated, in a supercell of 48 atoms whose images lie 10.0 Å apart. There, at one mean-value k-point, away from Γ, VASP relaxed 22 defect structures with PBEsol, and then, with r²SCAN+rVV10, the best at each charge that the defect held. A relaxation stops, often at its first step in the second functional, once it is predicted to gain under 4 meV more in the first or 8 meV in the second, and that gain is counted. One that runs out of steps may have up to 50 meV left. The size correction (after Kumagai and Oba) uses a static permittivity of 6.2 to 11.2 by axis. Of three sites it is on the one that is lowest at a charge of +1, by 0.06 and 0.20 eV in PBEsol. Its other charges were started only there, and on another site its levels may differ.", "Only the nearest neighbours are listed, so longer bonds may be left out.", "The remaining notes are on the crystal's structure and ground state.", "The gap in r²SCAN+rVV10 is typically 20 to 30% too narrow, by our tests."], "structure": {"cell": {"a": 16.601, "b": 3.757, "c": 9.818, "beta": 104.74}, "sites": [["Ga", "4i", 0.0665, 0, 0.0876], ["Ga", "4i", 0.2539, 0, 0.699], ["Ga", "4i", 0.3623, 0, 0.5754], ["Se", "4i", 0.0441, 0, 0.3296], ["Se", "4i", 0.3438, 0, 0.3202], ["Se", "4i", 0.3423, 0, 0.9418]], "relaxed_in": "r²SCAN+rVV10", "starting_structure": "a calculated one from the Alexandria database"}, "values": {"host_band_gap_eV": 2.15, "stable_charges": [1, -1], "further_charges_may_be_stable": true, "transition_levels": [{"charges": "+1/-1", "above_valence_band_eV": 1.83, "below_conduction_band_eV": 0.32}], "formation_energy_with_fermi_level_at_valence_band_top_eV": {"+1": -0.07, "0": 1.8, "-1": 3.59, "-2": 5.96, "-3": 8.4}, "formation_energy_with_fermi_level_in_mid_gap_eV": 1.0, "growth_for_these_energies": {"favours_the_defect": "most", "chemical_potentials_from_elements_at_0_K_eV": {"I": -1.06, "Se": -1.32}, "in_equilibrium_with": ["elemental Ga", "I₂ gas at 1000 K and 1 bar"]}, "capture_of_a_carrier": {"charge_before": -1, "captures": "hole", "zero_phonon_line_eV": 1.79, "relaxation_energy_eV": 0.46, "mean_phonon_energy_meV": 19, "huang_rhys_factor": 24.3, "classical_barrier_to_nonradiative_capture_eV": 0.98, "emission_peak_if_radiative_eV": 1.33, "emission_width_at_300_K_eV": 0.37}}, "ground_state": {"method": "r²SCAN+rVV10", "program": "our DFT code", "energy_above_hull_meV_per_atom": 17, "magnetic_order": "none"}, "notes_on_the_results": {"notes": ["Aligned by the mean electrostatic potential, HSE06's valence-band top lies 0.21 eV below r²SCAN+rVV10's, and its conduction-band bottom 0.27 eV above r²SCAN+rVV10's, whose gap is 1.68 eV with the supercell's settings. Unless it is said below, a deep level stays put while those edges move, so its depth changes by that edge's shift.", "The level (+1/−1) takes more than one electron at once, but there the charge 0 lies 0.04 eV higher, so near that a negative U isn't shown.", "At a charge of +1, it has 3 Ga at 2.76 to 2.84 Å, where Se had 3 Ga at 2.46 to 2.50 Å. At a charge of −1, it has 2 Ga at 2.71 to 2.77 Å, where Se had 3 Ga at 2.46 to 2.50 Å (of which 1 Ga is now 3.54 Å away), and one Ga atom has moved 1.0 Å away from the defect's site.", "At a charge of −3 it or the atoms near it can rearrange, but the best such structure that was found misses being stable by 0.50 eV where it comes nearest: it has 2 Ga at 2.66 to 3.17 Å and 1 Se at 3.09 Å, where Se had 3 Ga at 2.46 to 2.50 Å (of which 1 Ga is now 3.43 Å away), and lies 1.1 Å off the site, and one Ga atom has moved 1.1 Å off its site.", "At a charge of −1 the defect can capture a hole from the valence-band top, which frees 1.79 eV. The atoms then move, by 4.7 amu^½ Å in mass-weighted distance, and give 0.46 eV to phonons, so the emission peaks at 1.33 eV. Of that relaxation, 0.05 eV is the correction for the cell's size, mostly for the ions' polarisation beyond it. The motion and its forces are only those within the cell. By the forces that set off that motion, the phonons' mean energy is 19 meV, and so the Huang–Rhys factor is 24. That makes the band 0.22 eV wide at half its height in the cold, and 0.37 eV at 300 K. The two states' parabolas cross 0.98 eV up, which is the classical barrier to capture without light. Any error in HSE06's gap passes into these energies. This capture is at the level (0/−1), 1.79 eV above the valence-band top and 0.37 eV below the conduction-band bottom. That isn't among the levels above, since the state at a charge of 0 misses being stable by 0.04 eV where it comes nearest. In that state, with one unpaired electron and 49% of the atoms' spin on two Ga and one Se, it has 3 Ga at 2.72 to 3.24 Å, where Se had 3 Ga at 2.46 to 2.50 Å, and one Ga atom has moved 0.8 Å away from the defect's site. Stiff modes rule the phonons' mean energy, so the Huang–Rhys factor is a lower bound. In our tests in GaN, this method's emission peaks were 0.15 to 0.9 eV too low.", "I₂ is taken as no richer than at 1000 K and 1 bar, and all else is at 0 K. With the Fermi level less than 0.07 eV above the valence-band top its energy is below zero, so it would form until it had pushed the Fermi level back.", "The remaining notes are on the crystal's structure and ground state.", "The crystal lies 17 meV per atom above another structure of this formula, a measured one (COD 2105478) in space group P-6m2."], "on_the_method": {"known_error": "Twenty donors' levels were 0.15 eV from measured ones on average, but the seven deeper than 0.1 eV were 0.4 off and the worst 1.4; formation energies were 0.5 eV off for Schottky and Frenkel pairs, nearly all in halides, and a like calculation of neutral oxygen vacancies was 0.8 eV off."}}, "run_times": {"this_property": ["Our DFT code, r²SCAN single point, 2 runs (12 atoms): 20 s (36 k-points) and 36 s (144 k-points) on 4 vCPUs (AMD EPYC).", "Our DFT code, r²SCAN single point with band energies (12 atoms, 36 k-points, bands at 61 k-points): 8 s on 16 vCPUs (AMD EPYC).", "Our DFT code, r²SCAN single point with band energies (12 atoms, 36 k-points, bands at 5 k-points): 16 s on 4 vCPUs (AMD EPYC).", "Our DFT code, HSE06 single point with band energies (12 atoms, 36 k-points, bands at 3 k-points): 1.9 min on 16 vCPUs (Intel Xeon).", "Our DFT code, r²SCAN single point with band energies (12 atoms, 60 k-points, bands at 4 k-points): 12 s on 4 vCPUs (Intel Xeon).", "Our DFT code, r²SCAN DFPT Γ-point phonons, permittivity and Born charges with their ground state (12 atoms, 60 k-points, further k-points of its own for the field's response): 95 s on 16 vCPUs (Intel Xeon).", "pydefect, finite-size charge corrections, 24 runs: 2 to 4 s each on 4 vCPUs, summing to 54 s.", "Its runs, timed or not, include those on the perfect crystal, and any on an element, but not those behind its hull of competing phases."]}}